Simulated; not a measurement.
{"formula": "Li2W2O7", "space_group": "P-1", "property": "point defect", "of": {"defect": "S on O's site", "site": ["O", "2i", 0.0799, 0.7118, 0.8679]}, "method": {"name": "r²SCAN supercell at one k-point, searched from several starting structures in PBEsol, relaxed in VASP, given its energies by single points in our DFT code, corrected for its size, and set against HSE06's band edges", "program": "VASP 6.6.1 for the supercells' structures, with our DFT code for their energies, our DFT code for the band edges and the permittivity, and pydefect 0.10.1 for the correction", "known_error": "This sort of defect wasn't checked systematically, but donors' levels deeper than 0.1 eV were 0.4 eV from measured ones on average, and anion vacancies' 0.6 eV; formation energies were 0.5 eV off for Schottky and Frenkel pairs, nearly all in halides, and a like calculation of neutral oxygen vacancies was 0.8 eV off. All those tests but the oxygen vacancies' had VASP's energies for the supercells, and not our DFT code's. The cells weren't relaxed again in our DFT code, which would usually change the energies only slightly. A capture's relaxation and emission peak are more sensitive to that."}, "notes": ["The remaining notes are on the crystal's structure and ground state.", "In a wide-gap oxide of Ti, V, Nb, Ta, Mo or W, the gap in r²SCAN is typically 0 to 15% below the measured edge of absorption, by our tests."], "caution": "The crystal's structure or ground state is in some doubt; see the notes after the results.", "structure": {"cell": {"a": 5.06, "b": 7.049, "c": 8.33, "alpha": 69.66, "beta": 77.44, "gamma": 84.82}, "sites": [["Li", "2i", 0.3093, 0.2394, 0.4046], ["Li", "2i", 0.1409, 0.5024, 0.7666], ["W", "2i", 0.1873, 0.9507, 0.8354], ["W", "2i", 0.3017, 0.7466, 0.3221], ["O", "2i", 0.0497, 0.1063, 0.6323], ["O", "2i", 0.0799, 0.7118, 0.8679], ["O", "2i", 0.1801, 0.9144, 0.0749], ["O", "2i", 0.1789, 0.5217, 0.3201], ["O", "2i", 0.3553, 0.6868, 0.5362], ["O", "2i", 0.3529, 0.2522, 0.7999], ["O", "2i", 0.4607, 0.0623, 0.266]], "relaxed_in": "r²SCAN", "starting_structure": "a calculated one from the Materials Project"}, "values": {"host_band_gap_eV": 5.11, "stable_charges": [4, 2, 0], "further_charges_may_be_stable": true, "transition_levels": [{"charges": "+4/+2", "above_valence_band_eV": 1.83, "below_conduction_band_eV": 3.28}, {"charges": "+2/0", "above_valence_band_eV": 1.87, "below_conduction_band_eV": 3.24}], "formation_energy_with_fermi_level_at_valence_band_top_eV": {"+4": null, "+3": null, "+2": -2.71, "+1": -0.55, "0": 1.03}, "formation_energy_with_fermi_level_in_mid_gap_eV": 1.03, "growth_for_these_energies": {"favours_the_defect": "most", "chemical_potentials_from_elements_at_0_K_eV": {"S": -0.02, "O": -2.2}, "in_equilibrium_with": ["solid Li₂WO₄ from the Materials Project", "solid WS₂ from the Materials Project", "solid Li₂SO₄ from the Materials Project"]}}, "ground_state": {"method": "r²SCAN", "program": "our DFT code", "energy_above_hull_meV_per_atom": 0, "magnetic_order": "none"}, "notes_on_the_results": {"notes": ["Charges from +4 to −2 were calculated, in a supercell of 88 atoms whose images lie 9.6 Å apart. There, at one mean-value k-point, away from Γ, VASP relaxed 25 defect structures with PBEsol, and then, with r²SCAN, the best at each charge that the defect held. A relaxation stops, often at its first step in the second functional, once it is predicted to gain under 4 meV more in the first or 8 meV in the second, and that gain is counted. One that runs out of steps may have up to 50 meV left. The size correction (after Kumagai and Oba) uses a static permittivity of 5.9 to 11.6 by axis. Of three sites it is on the one that is lowest at a charge of 0, by 0.09 and 0.25 eV in PBEsol. Its other charges were started only there, and on another site its levels may differ. Of the seven sites that O has, only three were calculated.", "Aligned by the mean electrostatic potential, HSE06's valence-band top lies 0.71 eV below r²SCAN's, and its conduction-band bottom 0.43 eV above r²SCAN's, whose gap is 3.96 eV with the supercell's settings. These values leave out spin–orbit coupling, which narrows the ground state's gap by 0.03 eV. Unless it is said below, a deep level stays put while those edges move, so its depth changes by that edge's shift.", "The formation energies and levels are from single points in our DFT code with r²SCAN, at the same k-point, on the structures that VASP relaxed: the perfect cell's and the defect's at charges of +4, +3, +2, +1 and 0. The elements' energies are our DFT code's too, as the chemical potentials are. The structures, the spins, the orbitals that decide which states count and the relaxation that follows a capture are VASP's. So are r²SCAN's own gap and band edges above, and the energy by which the perfect crystal traps a carrier, which therefore compares only roughly with the energies here.", "The level (+4/+2) takes more than one electron at once, but a charge between may be stable, so a negative U isn't shown. The level (+2/0) takes more than one electron at once (negative U), and there the charge +1 lies 0.29 eV higher.", "At a charge of 0, it has 1 W at 2.15 Å and 1 Li at 2.33 Å, where O had 1 W at 1.73 Å and 1 Li at 1.91 Å, and lies 0.4 Å off the site. At a charge of +2, it has 1 O at 1.69 Å, where O had 1 W at 1.73 Å and 1 Li at 1.91 Å (of which 1 Li is now 2.59 Å away and 1 W is now 2.40 Å away), and lies 0.9 Å off the site, and one Li atom has moved 1.5 Å away from the defect's site. At a charge of +4, it has 2 O at 1.57 to 1.66 Å, where O had 1 W at 1.73 Å and 1 Li at 1.91 Å (of which 1 Li is now 2.86 Å away and 1 W is now 2.46 Å away), and lies 1.6 Å off the site, and one Li atom has moved 1.4 Å away from the defect's site.", "O₂ is taken as no richer than at 1000 K and 1 bar, and all else is at 0 K. With the Fermi level near enough to the valence-band top its energy is below zero, so it would form until it had pushed the Fermi level back.", "The size correction reaches 2.5 eV, so the energy at a charge of +4 is less sure. No charge more positive than +4 was calculated, though it may reach one, so a level may be missing, and the formation energy too high. An electron that might trap itself beside it wasn't sought. Only the nearest neighbours are listed, so longer bonds may be left out. In such a compound of W, HSE06's gap may be too wide as well as too narrow, and the levels' depths err with it. The edges' error also passes into the formation energies of charged states, and of those with a shallow or localised carrier.", "At one or more charges, the potentials at the distant atoms, on which the correction for the supercell's size is aligned, disagree among themselves. So that correction is unusually uncertain there, and the values that it's likeliest to spoil aren't given.", "With two or more holes, this defect may have a lower structure than the search found, since the atoms around it can then bond or move in more ways than were tried. So the values that this is likeliest to change aren't given, and the others are for the structures that were found.", "The remaining notes are on the crystal's structure and ground state.", "The crystal's relaxation moved far from the starting structure."]}, "run_times": {"this_property": ["Our DFT code, r²SCAN single point (22 atoms, 45 k-points): 18 s on 4 vCPUs (AMD EPYC).", "Our DFT code, HSE06 single point with band energies (22 atoms, 24 k-points, bands at 4 k-points): 87 s on 16 vCPUs (AMD EPYC).", "Our DFT code, r²SCAN single point with band energies (22 atoms, 72 k-points, bands at 4 k-points): 10 s on 16 vCPUs (AMD EPYC).", "Our DFT code, r²SCAN DFPT Γ-point phonons, permittivity and Born charges with their ground state (22 atoms, 45 k-points, further k-points of its own for the field's response): 45 s on 16 vCPUs (AMD EPYC).", "pydefect, finite-size charge corrections, 25 runs: 2 to 4 s each on 4 vCPUs (AMD EPYC), summing to 72 s.", "Our DFT code, r²SCAN single point, 6 runs (88 atoms, 1 k-point): from 14 s to 2.8 min (spin-polarised, charged cell) on 4 vCPUs (Intel Xeon), summing to 8.0 min.", "Its runs, timed or not, include those on the perfect crystal, and any on an element, but not those behind its hull of competing phases."]}}